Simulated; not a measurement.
{"formula": "C10H14O3", "space_group": "P2_1", "property": "band gap under pressure", "method": {"name": "r²SCAN+rVV10, from cells of slightly less and more volume with the shape and atoms relaxed, at 0 K", "program": "dft", "known_error": "In our tests of r²SCAN on nine mostly stiff crystals without moments, the gap's dE/d ln V was on average 1.0 eV from the measured one and its dE/dP 7 meV per GPa, though a soft crystal's error per GPa can be many times that."}, "notes": ["Its molecules, chains or layers are only weakly bound to one another, so the modulus, and any slope per GPa, is rough.", "The remaining notes are on the crystal's structure and ground state.", "In a crystal of molecules, the gap in r²SCAN+rVV10 was typically 35 to 45% narrower than by G₀W₀ in our tests."], "values": {"gap_slope_with_pressure_meV_per_GPa": -96.4, "gap_slope_with_log_volume_eV": 1.14, "least_direct_gap_slope_with_log_volume_eV": 1.14, "hydrostatic_bulk_modulus_GPa": 11.8}, "structure": {"cell": {"a": 7.991, "b": 6.658, "c": 8.338, "beta": 103.17}, "sites": [["C", "2a", 0.0352, 0.002, 0.3385], ["C", "2a", 0.1017, 0.5, 0.9666], ["C", "2a", 0.0969, 0.4084, 0.7996], ["C", "2a", 0.2433, 0.4044, 0.097], ["C", "2a", 0.2645, 0.4952, 0.2683], ["C", "2a", 0.4145, 0.3934, 0.3861], ["C", "2a", 0.4094, 0.4185, 0.0406], ["C", "2a", 0.4172, 0.93, 0.6666], ["C", "2a", 0.4094, 0.4317, 0.8686], ["C", "2a", 0.4355, 0.9302, 0.848], ["H", "2a", 0.0231, 0.9768, 0.0034], ["H", "2a", -0.0288, 0.4364, 0.5431], ["H", "2a", -0.0134, 0.6637, 0.6568], ["H", "2a", 0.0772, 0.2458, 0.804], ["H", "2a", 0.1641, 0.977, 0.3186], ["H", "2a", 0.1228, 0.662, 0.9601], ["H", "2a", 0.1456, 0.4759, 0.311], ["H", "2a", 0.2101, 0.2452, 0.1059], ["H", "2a", 0.2889, 0.6568, 0.2627], ["H", "2a", 0.3243, 0.9512, 1.0201], ["H", "2a", 0.3205, 0.817, 0.614], ["H", "2a", 0.3902, 0.2316, 0.3844], ["H", "2a", 0.3613, 0.076, 0.6223], ["H", "2a", 0.4269, 0.4443, 0.5125], ["O", "2a", 0.2879, 0.949, 0.8947], ["O", "2a", 0.262, 0.434, 0.7539], ["O", "2a", 0.4567, 0.9459, 0.184]], "relaxed_in": "r²SCAN+rVV10", "starting_structure": "a measured one from the Crystallography Open Database"}, "ground_state": {"method": "r²SCAN+rVV10", "program": "dft", "energy_above_hull_meV_per_atom": 125, "band_gap_eV": 3.71, "magnetic_order": "none"}, "notes_on_the_results": {"notes": ["With 2% less and more volume (steps of 0.02 in ln V), and the shape and atoms relaxed, the pressure changes by +0.26 and −0.21 GPa, which is a bulk modulus of 11.8 GPa. Each 1% of volume changes a by 0.23%, b by 0.49% and c by 0.27%, and the angles too.", "The r²SCAN+rVV10 gap changes by −24 meV when squeezed and by +22 meV when stretched, so dE/d ln V is 1.14 eV and dE/dP is −96.4 meV per GPa.", "The gap stays direct, so the least direct gap has nearly the same slope.", "The remaining notes are on the crystal's structure and ground state.", "Its volume ends 9% smaller and its cell's b ends 7% shorter than in the measured structure from which it began. The calculation leaves out thermal and zero-point expansion."]}, "run_times": {"this_property": ["r²SCAN+rVV10 relaxation in a fixed cell, 9 runs (54 atoms, 90 k-points): from 37 s (1 step) to 2.1 min (8 steps) on 16 vCPUs (Intel Xeon), summing to 13 min.", "r²SCAN+rVV10 single point with band energies, 3 runs (54 atoms, 24 k-points): from 15 s (bands at 35 k-points) to 36 s (bands at 37 k-points) on 16 vCPUs (Intel Xeon), summing to 69 s.", "Together these used 3.7 vCPU-hours."]}}